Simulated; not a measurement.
{"formula": "LaGaAl3", "space_group": "I4mm", "property": "orbital make-up of the electronic states", "method": {"name": "r²SCAN, with Löwdin's projections of the states", "program": "our DFT code", "known_error": "In our tests on 61 crystals, our DFT code and VASP agreed within 0.05 eV on a centre and 1 point on a share nine times in ten, but another choice of orbitals often changes a share by 10 to 60% of itself, and typically moves a centre by 0.1 eV, or by 0.3 for an early metal's d and 0.7 for a metal's p."}, "notes": ["Our DFT code projects the states on free atoms' orbitals, made orthogonal by Löwdin's method, and our own script averages over energy, so counts and shares are approximate.", "A shell's centre is the mean energy of the middle 80% of its filled states, over all its element's atoms, and its marks are the means around their 10% and 90% points. Its count includes its share of the bonds, so a formally empty shell has one too.", "Energies are from the Fermi level, and states are counted down to −12 eV, or −17 for La 5d, Ga 4s, Ga 4p and Al 3p. A shell may have gaps between its marks, so its centre is a mean and needn't be a level. Weight in a distant band can pull a mark far out, and the centre too.", "Densities of states are of both spins, and are converged to about 5%, except beside narrow peaks and in dips. Those at the Fermi level are averaged over about 0.1 eV, so beside a steep edge they take in its tail.", "The rest of the states lies in shells that aren't named, such as most elements' outer s, or in no orbital, as between the atoms. Most metals' empty p shells aren't projected on, so their neighbours' counts and shares take in part of that weight.", "The d shell of La is wide enough to take in part of the neighbours' states, so its weight in the filled states and at the Fermi level can be too high.", "The f shell of La is empty in the free atom, so its count is mixed in from other states, and its weight in the filled states and at the Fermi level depends much on the projection."], "values": {"filled_shells": {"La 5d": {"electrons_per_atom": 2.2, "centre_eV": -2.46, "lower_mark_eV": -6.7, "upper_mark_eV": -0.3}, "La 4f": {"electrons_per_atom": 0.2, "centre_eV": -1.35, "lower_mark_eV": -4.5, "upper_mark_eV": -0.1}, "Ga 4s": {"electrons_per_atom": 1.0, "centre_eV": -7.16, "lower_mark_eV": -9.5, "upper_mark_eV": -2.3}, "Ga 4p": {"electrons_per_atom": 2.3, "centre_eV": -3.3, "lower_mark_eV": -6.8, "upper_mark_eV": -1.0}, "Al 3p": {"electrons_per_atom": 2.0, "centre_eV": -3.64, "lower_mark_eV": -7.9, "upper_mark_eV": -1.1}}, "states_at_the_fermi_level_per_eV_per_atom": 0.5, "mean_states_per_eV_per_atom_in_ranges_from_the_fermi_level": {"−1.5 to 0 eV": 0.32, "−0.3 to 0 eV": 0.56, "0 to 0.3 eV": 0.42, "0 to 1.5 eV": 0.59}, "shares_at_the_fermi_level_percent": {"La 5d": 32, "Al 3p": 28, "Ga 4p": 12, "La 4f": 7, "Ga 4s": 6, "the rest": 16}, "states_at_the_fermi_level_per_eV_per_atom_of_its_element": {"La 5d": 0.79, "La 4f": 0.17, "Ga 4s": 0.14, "Ga 4p": 0.29, "Al 3p": 0.23}}, "structure": {"cell": {"a": 4.316, "c": 11.116}, "sites": [["La", "2a", 0, 0, 0], ["Ga", "2a", 0, 0, 0.3875], ["Al", "2a", 0, 0, 0.6158], ["Al", "4b", 0, 0.5, 0.2527]], "relaxed_in": "r²SCAN", "starting_structure": "a calculated one from the Alexandria database"}, "ground_state": {"method": "r²SCAN", "program": "our DFT code", "energy_above_hull_meV_per_atom": 0, "magnetic_order": "none"}, "notes_on_the_results": {"notes": ["Within 1.5 eV of the Fermi level the density of states, per eV and atom and averaged over about 0.1 eV, is highest (0.90) at the upper end of that range. Within 1.5 eV of the Fermi level it is lowest (0.17) at −1.00 eV."]}, "run_times": {"this_property": ["Our DFT code, r²SCAN single point with density of states (5 atoms, 9×9×9 k-mesh, 16×16×16 k-mesh for the density of states): 34 s on 4 vCPUs (AMD EPYC)."]}}